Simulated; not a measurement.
{"formula": "CaZn2Ge2", "space_group": "C2/m", "property": "electric field gradients and quadrupole couplings", "method": {"name": "r²SCAN", "program": "dft", "known_error": "In our tests on 74 crystals, 83 quadrupole couplings of various elements lay typically 10% from the measured ones, and within 25% four times in five, though small ones can be far off."}, "notes": ["The gradients are for atoms at rest. Vzz is the tensor's principal value of largest size. A coupling is the size of eQVzz/h, for the isotope's tabulated quadrupole moment Q (Stone, IAEA, INDC(NDS)-0833, 2021)."], "caution": "Some of these results are doubtful; see the notes after them.", "structure": {"cell": {"a": 6.069, "b": 6.046, "c": 5.983, "beta": 119.44}, "sites": [["Ca", "2a", 0, 0, 0], ["Zn", "4h", 0, 0.2182, 0.5], ["Ge", "4i", 0.4175, 0, 0.7621]], "relaxed_in": "r²SCAN", "starting_structure": "a calculated one from the Alexandria database"}, "values": {"sites": {"Ca": {"Vzz_1e21_V_per_m2": 0.7, "asymmetry": 0.52, "isotope": "43Ca", "quadrupole_coupling_size_MHz": 0.694, "highest_NQR_line_MHz": 0.145}, "Zn": {"Vzz_1e21_V_per_m2": 1.64, "asymmetry": 0.37, "Vzz_axis": "along a", "isotope": "67Zn", "quadrupole_coupling_size_MHz": 4.85, "highest_NQR_line_MHz": 1.42}, "Ge": {"Vzz_1e21_V_per_m2": 7.27, "asymmetry": 0.26, "isotope": "73Ge", "quadrupole_coupling_size_MHz": 34.4, "highest_NQR_line_MHz": 5.71}}}, "ground_state": {"method": "r²SCAN", "program": "dft", "energy_above_hull_meV_per_atom": 13, "magnetic_order": "none"}, "notes_on_the_results": {"notes": ["At Ca and Ge, a coarser mesh of k-points may change the gradient by up to a quarter, or by 0.04 × 10²¹ V/m² where it is small."]}, "run_times": {"this_property": ["r²SCAN single point with electric field gradients, 2 runs (5 atoms): 9 s (1,944 k-points) and 15 s (4,608 k-points) on 16 vCPUs (AMD EPYC)."]}}